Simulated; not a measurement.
{"formula": "VRu2P", "space_group": "Cmcm", "property": "electric field gradients and quadrupole couplings", "method": {"name": "r²SCAN", "program": "dft", "known_error": "In our tests on 74 crystals, none a known magnet or with a U, 83 quadrupole couplings lay typically 10% from the measured ones, but small ones can be far off, and in four salts with nearly degenerate d orbitals Fe's Mössbauer splittings were mostly 1.6 to 3 times too large."}, "notes": ["The gradients are for atoms at rest. Vzz is the tensor's principal value of largest size. A coupling is the size of eQVzz/h, for the isotope's tabulated quadrupole moment Q (Stone, IAEA, INDC(NDS)-0833, 2021).", "The gradients are those of the magnetic state, whose order, uneven filling of the orbitals or slight distortion can give a site a gradient or an asymmetry that the structure's symmetry forbids. Where it makes a site's atoms differ, the largest is given. An NQR line leaves out the hyperfine field of that order, which would split it.", "The remaining notes are on the crystal's structure and ground state.", "r²SCAN can give a metal moments that are too large, or that the real one lacks, and can choose the wrong order."], "caution": "Some of these results are doubtful; see the notes after them.", "values": {"sites": {"V": {"Vzz_1e21_V_per_m2": -0.55, "asymmetry": 0.37, "Vzz_axis": "along b (towards a neighbouring P)", "isotope": "51V", "quadrupole_coupling_size_MHz": 0.688, "highest_NQR_line_MHz": 0.145}, "Ru": {"Vzz_1e21_V_per_m2": 4.69, "asymmetry": 0.45, "isotope": "101Ru", "quadrupole_coupling_size_MHz": 52.2, "highest_NQR_line_MHz": 15.1}, "P": {"Vzz_1e21_V_per_m2": -4.03, "asymmetry": 0.96}}}, "structure": {"cell": {"a": 2.898, "b": 10.348, "c": 6.973}, "sites": [["V", "4c", 0, 0.0296, 0.25], ["Ru", "8f", 0, 0.3686, 0.0446], ["P", "4c", 0, 0.7461, 0.25]], "relaxed_in": "r²SCAN", "starting_structure": "a calculated one from the Alexandria database"}, "ground_state": {"method": "r²SCAN", "program": "dft", "energy_above_hull_meV_per_atom": 98, "magnetic_order": "antiferromagnetic"}, "notes_on_the_results": {"notes": ["By Löwdin's projections, V's d orbitals hold 3.81 electrons, and dxy + dx²−y² − (dxz + dyz)/2 − dz² is −0.18, with z along the axis of Vzz. These counts move charge from anions to cations, so they compare only between sites with like neighbours, and to about 0.03 electron. A positive imbalance makes Vzz more positive, but uneven p orbitals, which aren't counted, often outweigh it.", "At Ru and P, a coarser mesh of k-points may change the gradient by up to a quarter, or by 0.04 × 10²¹ V/m² where it is small.", "Where the asymmetry is near 1, Vzz's sign and axis say little."]}, "run_times": {"this_property": ["r²SCAN single point with electric field gradients, 2 runs (16 atoms, spin-polarised): 65 s (432 k-points) and 1.7 min (900 k-points) on 16 vCPUs (Intel Xeon).", "r²SCAN single point (16 atoms, 432 k-points, spin-polarised): 33 s on 16 vCPUs (AMD EPYC).", "Together these used 54 vCPU-minutes."]}}